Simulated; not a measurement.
{"formula": "Y5Sb3", "space_group": "P6_3/mcm", "property": "magnetic moments under pressure", "method": {"name": "r²SCAN+rVV10, from cells of slightly less and more volume with the shape and atoms relaxed, at 0 K", "program": "dft", "known_error": "In our tests of r²SCAN on three strongly magnetic metals, the net moment's fall with pressure was within 12% of the measured one in two of them, but three times too small in YFe₂, and in 29 crystals whose d ln m/d ln V was 1 or more, another meta-GGA found no magnetic order in half, and typically differed by a factor of two in the rest."}, "notes": ["The values leave out spin–orbit coupling."], "caution": "The crystal's structure or ground state is in some doubt; see the notes after the results.", "structure": {"cell": {"a": 8.953, "c": 6.298}, "sites": [["Y", "4d", "1/3", "2/3", 0], ["Y", "6g", 0.2485, 0, 0.25], ["Sb", "6g", 0.6125, 0, 0.25]], "relaxed_in": "r²SCAN+rVV10", "starting_structure": "a calculated one from the Materials Project"}, "values": {"log_moment_slope_with_log_volume": 1.75, "hydrostatic_bulk_modulus_GPa": 71.4}, "ground_state": {"method": "r²SCAN+rVV10", "program": "dft", "energy_above_hull_meV_per_atom": 0, "magnetic_order": "ferromagnetic", "kind_of_order_is_decided_in_this_method": false}, "notes_on_the_results": {"notes": ["With 2% less and more volume (steps of 0.02 in ln V), and the shape and atoms relaxed, in the same magnetic order, the pressure changes by +1.49 and −1.37 GPa, which is a bulk modulus of 71.4 GPa. Each 1% of volume changes a by 0.29% and c by 0.42%.", "The integral of the spin density's size, which is 0.17 μB per atom, changes by −3.39% when squeezed and by +3.62% when stretched, so d ln m/d ln V is 1.75. The net moment changes by −0.040 and +0.044 μB per formula unit.", "The remaining notes are on the crystal's structure and ground state.", "Learned potentials relaxed some other structures of this formula and put them higher, and DFT didn't calculate them, so one may still be lower.", "The magnetic order is undecided, since the lowest states are too close to rank with confidence. DFT often gives a metal weak moments that the real one lacks, so this one's may not be real."]}, "run_times": {"this_property": ["r²SCAN+rVV10 relaxation in a fixed cell, 5 runs (16 atoms, 288 k-points, spin-polarised): from 31 s (1 step) to 78 s (3 steps) on 16 vCPUs (AMD EPYC), summing to 4.5 min."]}}